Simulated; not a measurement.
{"formula": "CdP4", "space_group": "P2_1/c", "property": "point defect", "of": {"defect": "N on P's site", "site": ["P", "4e", 0.2623, 0.2104, 0.7519]}, "method": {"name": "HSE06 supercell at one k-point, with the atoms held where r²SCAN left them after a search in PBEsol, and corrected for its size", "program": "VASP 6.6.1, with our DFT code for the band gap and the permittivities, and pydefect 0.10.1 for the correction"}, "notes": ["An electron that might trap itself beside it wasn't sought. Only the nearest neighbours are listed, so longer bonds may be left out."], "values": {"host_band_gap_eV": 1.03, "stable_charges": [0], "transition_levels": []}, "structure": {"cell": {"a": 5.289, "b": 5.176, "c": 7.66, "beta": 99.41}, "sites": [["Cd", "2a", 0, 0, 0], ["P", "4e", 0.2623, 0.2104, 0.7519], ["P", "4e", 0.3995, 0.602, 0.1003]], "relaxed_in": "r²SCAN", "starting_structure": "a measured one from the Crystallography Open Database"}, "ground_state": {"method": "r²SCAN", "program": "our DFT code", "energy_above_hull_meV_per_atom": 0, "magnetic_order": "none"}, "repeats": [{"of": "the study of a defect in HSE06", "report": ["Our DFT code repeated one HSE06 run for each charge that counts, on the structure that was picked from VASP's runs, with its own PAW files. Counting from the valence-band top, it has no level in the gap. VASP's values are in brackets. The gap, the step from the supercell's k-point to the true valence-band top and the permittivity weren't repeated. Our DFT code's orbitals weren't examined, so VASP's runs decide which states count.", "VASP finds no donor level, and the states that our DFT code repeated give none. VASP finds no acceptor level, and the states that our DFT code repeated give none."], "run_times": {"this_calculation": ["Our DFT code, HSE06 single point, 3 runs (50 atoms, 1 k-point): from 33 s (charged cell) to 37 s on 16 vCPUs (AMD EPYC), summing to 1.7 min.", "pydefect, finite-size charge corrections: 3 s on 4 vCPUs (AMD EPYC).", "Our DFT code, r²SCAN single point with band energies (10 atoms, 90 k-points, bands at 26 k-points): 13 s on 4 vCPUs (AMD EPYC).", "Together these used 29 vCPU-minutes."]}}], "notes_on_the_results": {"notes": ["Charges from +2 to −2 were calculated, in a supercell of 50 atoms whose images lie 10.0 Å apart. There, at one mean-value k-point, away from Γ, VASP relaxed 17 defect structures with PBEsol, and then, with r²SCAN, the best at each charge that the defect held. A relaxation stops, often at its first step in the second functional, once it is predicted to gain under 4 meV more in the first or 8 meV in the second, and that gain is counted. One that runs out of steps may have up to 50 meV left. The size correction (after Kumagai and Oba) uses a static permittivity of 16 to 26 by axis. Of two sites it is on the one that is lowest at a charge of 0, by 0.62 eV in PBEsol. Its other charges were started only there, and on another site its levels may differ.", "VASP then ran HSE06 on two of the defect's structures and on the perfect cell, with the atoms held. Those are the states that were stable in r²SCAN or might become so, and the hybrid hasn't tested any other charge. The valence-band top is the perfect cell's highest level, moved by r²SCAN's step from its k-point to the true top, and the gap of 1.0 eV is HSE06's by our DFT code.", "The defect is neutral at every Fermi level, with no level found in the gap. No positive state was found to be stable in the gap. No negative state was found to be stable in the gap (though the crossing (0/−2) lies only 0.32 eV inside the conduction band).", "Counting from the valence-band top, the study from r²SCAN's energies, in the same gap, has no level in the gap.", "At a charge of 0, it has 2 P at 1.67 Å and 1 Cd at 2.61 Å, where P had 2 P at 2.18 Å and 1 Cd at 2.65 Å, and lies 0.5 Å off the site.", "The remaining notes are on the crystal's structure and ground state.", "At its size, the gap in r²SCAN is typically 20 to 40% too narrow, by our tests, and can be under half the real one."], "on_the_method": {"known_error": "This sort of defect wasn't checked systematically, but donors' levels deeper than 0.1 eV were 0.3 eV from measured ones on average, and anion vacancies' 0.5 eV."}}, "run_times": {"this_property": ["Our DFT code, r²SCAN single point (10 atoms, 48 k-points): 8 s on 4 vCPUs (AMD EPYC).", "Our DFT code, HSE06 single point with band energies (10 atoms, 72 k-points, bands at 5 k-points): 91 s on 16 vCPUs (AMD EPYC).", "Our DFT code, r²SCAN single point with band energies (10 atoms, 90 k-points, bands at 4 k-points): 10 s on 4 vCPUs (AMD EPYC).", "Our DFT code, r²SCAN DFPT Γ-point phonons, permittivity and Born charges with their ground state (10 atoms, 120 k-points, 486-point k-mesh for the density and further k-points of its own for the field's response): 78 s on 16 vCPUs (AMD EPYC).", "Our DFT code, r²SCAN DFPT Γ-point phonons with their ground state (10 atoms, 420 k-points): 64 s on 16 vCPUs (AMD EPYC).", "pydefect, finite-size charge corrections, 15 runs: 2 to 4 s each on 4 vCPUs, summing to 34 s.", "Its runs, timed or not, include those on the perfect crystal, and the semilocal search for the defect's structures."]}}